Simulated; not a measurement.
{"formula": "LuFe4Cm3O12", "space_group": "Pm", "property": "electric field gradients and quadrupole couplings", "method": {"name": "r²SCAN+U (U = 2.5 eV on Fe)", "program": "dft", "known_error": "In our tests on 74 crystals, none a known magnet or with a U, 83 quadrupole couplings lay typically 10% from the measured ones, but small ones can be far off, and in four salts with nearly degenerate d orbitals Fe's Mössbauer splittings were mostly 1.6 to 3 times too large."}, "notes": ["The gradients are for atoms at rest. Vzz is the tensor's principal value of largest size. A coupling is the size of eQVzz/h, for the isotope's tabulated quadrupole moment Q (Stone, IAEA, INDC(NDS)-0833, 2021). A site's number counts its element's sites in the structure's order.", "Spin–orbit coupling is left out, which can move the gradients at and beside Lu and Cm. In our tests it moved some heavy elements' by next to nothing, and Bi's in Bi₂Se₃ by over half.", "The gradients are those of the magnetic state, whose order, uneven filling of the orbitals or slight distortion can give a site a gradient or an asymmetry that the structure's symmetry forbids. Where it makes a site's atoms differ, the largest is given. An NQR line leaves out the hyperfine field of that order, which would split it.", "The remaining notes are on the crystal's structure and ground state.", "Nearly all the compounds of Cm from which the hull is built are copies of like elements' compounds, so a missing competing phase is likelier than usual.", "In our tests on oxides, the gap in r²SCAN with a U missed measured ones by 0.5 eV on average, and was about as often too wide as too narrow.", "With spin–orbit coupling a gap in r²SCAN+U is usually too narrow, so it needn't be nearer the real one than the gap without.", "r²SCAN+U can choose the wrong magnetic order, or give one to a crystal that really has none."], "caution": "Some of these results are doubtful; see the notes after them.", "structure": {"cell": {"a": 5.364, "b": 7.722, "c": 5.619, "beta": 90.13}, "sites": [["Lu", "1a", 0.0025, 0, -0.0044], ["Fe", "2c", 0.0245, 0.2471, 0.4291], ["Fe", "2c", 0.5214, 0.2461, 0.9282], ["Cm", "1a", 0.5378, 0, 0.4882], ["Cm", "1b", 0.038, 0.5, 0.8711], ["Cm", "1b", 0.5062, 0.5, 0.3663], ["O", "1a", 0.1199, 0, 0.382], ["O", "1a", 0.3998, 0, 0.8975], ["O", "1b", 0.6172, 0.5, 0.9528], ["O", "1b", 0.9271, 0.5, 0.4583], ["O", "2c", 0.2244, 0.3001, 0.1307], ["O", "2c", 0.328, 0.2981, 0.6261], ["O", "2c", 0.7287, 0.1943, 0.2203], ["O", "2c", 0.831, 0.1893, 0.7351]], "relaxed_in": "r²SCAN+U (U = 2.5 eV on Fe)", "starting_structure": "a guess, made by putting other elements into another crystal's structure, with its cell estimated from like compounds, by learned potentials and a fit to DFT's volumes"}, "values": {"sites": {"Lu": {"Vzz_1e21_V_per_m2": -17.5, "asymmetry": 0.56, "isotope": "175Lu", "quadrupole_coupling_size_MHz": 1473, "highest_NQR_line_MHz": 305}, "Fe1": {"Vzz_1e21_V_per_m2": 1.64, "asymmetry": 0.96}, "Fe2": {"Vzz_1e21_V_per_m2": 0.7, "asymmetry": 0.63}, "Cm1": {"Vzz_1e21_V_per_m2": null}, "Cm2": {"Vzz_1e21_V_per_m2": null}, "Cm3": {"Vzz_1e21_V_per_m2": null}, "O1": {"Vzz_1e21_V_per_m2": 4.21, "asymmetry": 0.21, "Vzz_axis": "along b", "isotope": "17O", "quadrupole_coupling_size_MHz": 2.61, "highest_NQR_line_MHz": 0.776}, "O2": {"Vzz_1e21_V_per_m2": 3.58, "asymmetry": 0.48, "Vzz_axis": "along b", "isotope": "17O", "quadrupole_coupling_size_MHz": 2.21, "highest_NQR_line_MHz": 0.638}, "O3": {"Vzz_1e21_V_per_m2": 4.14, "asymmetry": 0.22, "Vzz_axis": "along b", "isotope": "17O", "quadrupole_coupling_size_MHz": 2.56, "highest_NQR_line_MHz": 0.762}, "O4": {"Vzz_1e21_V_per_m2": 4.17, "asymmetry": 0.17, "Vzz_axis": "along b", "isotope": "17O", "quadrupole_coupling_size_MHz": 2.58, "highest_NQR_line_MHz": 0.771}, "O5": {"Vzz_1e21_V_per_m2": 3.97, "asymmetry": 0.59, "Vzz_axis": "at 18° to its shortest bond (to Fe)", "isotope": "17O", "quadrupole_coupling_size_MHz": 2.46, "highest_NQR_line_MHz": 0.695}, "O6": {"Vzz_1e21_V_per_m2": 3.8, "asymmetry": 0.76, "isotope": "17O", "quadrupole_coupling_size_MHz": 2.35, "highest_NQR_line_MHz": 0.647}, "O7": {"Vzz_1e21_V_per_m2": 3.94, "asymmetry": 0.67, "Vzz_axis": "at 17° to its shortest bond (to Fe)", "isotope": "17O", "quadrupole_coupling_size_MHz": 2.44, "highest_NQR_line_MHz": 0.682}, "O8": {"Vzz_1e21_V_per_m2": 3.75, "asymmetry": 0.38, "Vzz_axis": "at 22° to its shortest bond (to Fe)", "isotope": "17O", "quadrupole_coupling_size_MHz": 2.32, "highest_NQR_line_MHz": 0.678}}}, "ground_state": {"method": "r²SCAN+U", "program": "dft", "energy_above_hull_meV_per_atom": 9, "magnetic_order": "ferrimagnetic"}, "notes_on_the_results": {"notes": ["In 10²¹ V/m², Vzz comes out as −29.0 (asymmetry 0.17) at Cm1, −34.3 (asymmetry 0.06) at Cm2 and −27.3 (asymmetry 0.25) at Cm3. That isn't given as a value, since the f shell may be partly filled, and this calculation can't be relied on for which of its orbitals are filled.", "By Löwdin's projections, O1's p orbital along the axis of Vzz holds 1.65 electrons, and the two across it 1.71 each on average; O3's p orbital along the axis of Vzz holds 1.66 electrons, and the two across it 1.70 each on average; O4's p orbital along the axis of Vzz holds 1.66 electrons, and the two across it 1.70 each on average. These counts move charge from anions to cations, so they compare only between sites with like neighbours, and to about 0.03 electron. In our tests an imbalance of under 0.2 electron followed the gradient poorly.", "Where the asymmetry is near 1, Vzz's sign and axis say little."]}, "run_times": {"this_property": ["r²SCAN+U single point with electric field gradients (20 atoms, 168 k-points, spin-polarised): 5.7 min on 16 vCPUs (Intel Xeon).", "r²SCAN+U single point (20 atoms, 168 k-points, spin-polarised): 4.8 min on 16 vCPUs (Intel Xeon).", "Together these used 2.8 vCPU-hours."]}}